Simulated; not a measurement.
{"series": "Knocking H, kicked with any ligands of its own, off bare Si(100), with buckled dimers (p(2×2)), along the normal, after a modification (added HF)", "what_changes": "the coverage, and with it the site", "about": "These values are gathered from the members' own records, and the series may have further members that aren't given here. A pair of members is compared in the methods that have both. The methods disagree on it if two put it in opposite orders, each by more than any stated margin, and it's otherwise too close to tell if one is within that margin. Signs are counted likewise. A percentage is null where the mean size is within the margin. Agreement between methods doesn't show that they're right.", "quantities": [{"quantity": "the least kick that takes it off, in eV", "methods_and_checks": ["Molecular dynamics in r²SCAN in VASP, on few k-points, with each threshold found to within 3%. Where surfaces are compared, each has one site, chosen for its few bonds to the host, and beside a foreign atom if any is. It needn't be the easiest site. A group's atoms all get the same velocity, and the threshold for a recoil of just one of them could be quite different. A sample was searched again in other functionals. Three thresholds in r²SCAN were checked against electron-beam damage. A threshold's largest part is the energy to free an atom, which was checked by 24 elements' cohesive energies, without zero-point or spin–orbit terms. In r²SCAN those are a mean of 0.36 eV (6%) off, and the differences between elements 0.51 eV (25%), of which 94% have the right sign. The three thresholds meet the marks that were set beforehand, but those differences miss theirs, of 20%, so a comparison between elemental solids is rough."], "members": [{"member": "1 in the cell, or 0.8 per nm²: H from atom 72, with 1 bond to Si", "r²SCAN": 3.57}, {"member": "2 in the cell, or 1.7 per nm²: H from atom 72, with 1 bond to Si", "r²SCAN": 3.58, "PBEsol": 3.58, "RPBE": 3.39}, {"member": "4 in the cell, or 3.4 per nm²: H from atom 74, with 1 bond to Si", "r²SCAN": 3.6}, {"member": "6 in the cell, or 5.1 per nm²: H from atom 73, with 1 bond to Si", "r²SCAN": 3.61, "PBEsol": 3.6, "RPBE": 3.42}, {"member": "8 in the cell, or 6.8 per nm²: H from atom 76, with 1 bond to Si", "r²SCAN": 3.63}], "agreement": {"margin": 0.3, "all methods": {"on_each_member's_sign": {"agree": 2, "disagree": 0}, "on_each_pair's_order": {"agree": 0, "disagree": 0, "too_close_to_tell": 1}}, "PBEsol against r²SCAN": {"on_each_member's_sign": {"agree": 2, "disagree": 0}, "on_each_pair's_order": {"agree": 0, "disagree": 0, "too_close_to_tell": 1}, "mean_difference": -0.005, "mean_absolute_difference_as_percent_of_the_mean_size": 0.1, "mean_absolute_difference_in_changes_between_members_as_percent_of_their_mean_size": null}, "RPBE against r²SCAN": {"on_each_member's_sign": {"agree": 2, "disagree": 0}, "on_each_pair's_order": {"agree": 0, "disagree": 0, "too_close_to_tell": 1}, "mean_difference": -0.19, "mean_absolute_difference_as_percent_of_the_mean_size": 5.3, "mean_absolute_difference_in_changes_between_members_as_percent_of_their_mean_size": null}}}, {"quantity": "the frozen removal energy, in eV", "methods_and_checks": ["In VASP, on few k-points. The energy to take the kicked atoms far away with every atom frozen, theirs and the slab's, as single points on the r²SCAN structure. The slab and the free atoms are each neutral, and each the lowest that a few starting spins led to. The other methods start from r²SCAN's electronic states, and only rVV10 has long-range dispersion. Nothing relaxes, so it's more than a desorption energy. It can't be measured."], "members": [{"member": "1 in the cell, or 0.8 per nm²: H from atom 72, with 1 bond to Si", "r²SCAN": 3.47, "r²SCAN+rVV10": 3.48, "PBEsol": 3.45, "RPBE": 3.31, "HSE06": 3.46}, {"member": "2 in the cell, or 1.7 per nm²: H from atom 72, with 1 bond to Si", "r²SCAN": 3.48, "r²SCAN+rVV10": 3.5, "PBEsol": 3.47, "RPBE": 3.32, "HSE06": 3.47}, {"member": "4 in the cell, or 3.4 per nm²: H from atom 74, with 1 bond to Si", "r²SCAN": 3.49, "r²SCAN+rVV10": 3.51, "PBEsol": 3.5, "RPBE": 3.34, "HSE06": 3.48}, {"member": "6 in the cell, or 5.1 per nm²: H from atom 73, with 1 bond to Si", "r²SCAN": 3.51, "r²SCAN+rVV10": 3.52, "PBEsol": 3.51, "RPBE": 3.34, "HSE06": 3.49}, {"member": "8 in the cell, or 6.8 per nm²: H from atom 76, with 1 bond to Si", "r²SCAN": 3.51, "r²SCAN+rVV10": 3.52, "PBEsol": 3.52, "RPBE": 3.34, "HSE06": 3.5}], "agreement": {"margin": 0.1, "all methods": {"on_each_member's_sign": {"agree": 5, "disagree": 0}, "on_each_pair's_order": {"agree": 0, "disagree": 0, "too_close_to_tell": 10}}, "r²SCAN+rVV10 against r²SCAN": {"on_each_member's_sign": {"agree": 5, "disagree": 0}, "on_each_pair's_order": {"agree": 0, "disagree": 0, "too_close_to_tell": 10}, "mean_difference": 0.014, "mean_absolute_difference_as_percent_of_the_mean_size": 0.4, "mean_absolute_difference_in_changes_between_members_as_percent_of_their_mean_size": null}, "PBEsol against r²SCAN": {"on_each_member's_sign": {"agree": 5, "disagree": 0}, "on_each_pair's_order": {"agree": 0, "disagree": 0, "too_close_to_tell": 10}, "mean_difference": -0.002, "mean_absolute_difference_as_percent_of_the_mean_size": 0.3, "mean_absolute_difference_in_changes_between_members_as_percent_of_their_mean_size": null}, "RPBE against r²SCAN": {"on_each_member's_sign": {"agree": 5, "disagree": 0}, "on_each_pair's_order": {"agree": 0, "disagree": 0, "too_close_to_tell": 10}, "mean_difference": -0.162, "mean_absolute_difference_as_percent_of_the_mean_size": 4.6, "mean_absolute_difference_in_changes_between_members_as_percent_of_their_mean_size": null}, "HSE06 against r²SCAN": {"on_each_member's_sign": {"agree": 5, "disagree": 0}, "on_each_pair's_order": {"agree": 0, "disagree": 0, "too_close_to_tell": 10}, "mean_difference": -0.012, "mean_absolute_difference_as_percent_of_the_mean_size": 0.3, "mean_absolute_difference_in_changes_between_members_as_percent_of_their_mean_size": null}}}]}